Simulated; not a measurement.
{"formula": "AgInCr4Se8", "space_group": "F-43m", "property": "orbital make-up of the electronic states", "method": {"name": "r²SCAN, with Löwdin's projections of the states", "program": "our DFT code", "known_error": "In our tests on 61 crystals, our DFT code and VASP agreed within 0.05 eV on a centre and 1 point on a share nine times in ten, but another choice of orbitals often changes a share by 10 to 60% of itself, and typically moves a centre by 0.1 eV, or by 0.3 for an early metal's d and 0.7 for a metal's p."}, "notes": ["Our DFT code projects the states on free atoms' orbitals, made orthogonal by Löwdin's method, and our own script averages over energy, so counts and shares are approximate.", "A shell's centre is the mean energy of the middle 80% of its filled states, over all its element's atoms, and its marks are the means around their 10% and 90% points. Its count includes its share of the bonds, so a formally empty shell has one too.", "Energies are from the valence-band top, and states are counted down to −12 eV, or −17 for In 5s, In 5p, Cr 3d and Se 4p. A shell may have gaps between its marks, so its centre is a mean and needn't be a level. Weight in a distant band can pull a mark far out, and the centre too.", "The shares of the highest filled and the lowest empty state are means over any states that are degenerate with them. Those within 0.3 eV can differ, since a flatter band nearby can outweigh that state.", "The rest of the states lies in shells that aren't named, such as most elements' outer s, or in no orbital, as between the atoms. Most metals' empty p shells aren't projected on, so their neighbours' counts and shares take in part of that weight.", "These states are calculated without spin–orbit coupling, which would split In 5p and Se 4p.", "The remaining notes are on the crystal's structure and ground state.", "r²SCAN can choose the wrong magnetic order, or give one to a crystal that really has none."], "caution": "Some of these results are doubtful; see the notes after them.", "structure": {"cell": {"a": 10.78}, "sites": [["Ag", "4a", 0, 0, 0], ["In", "4c", 0.25, 0.25, 0.25], ["Cr", "16e", 0.6292, 0.6292, 0.6292], ["Se", "16e", 0.389, 0.389, 0.389], ["Se", "16e", 0.8613, 0.8613, 0.8613]], "relaxed_in": "r²SCAN", "starting_structure": "a calculated one from the Materials Project"}, "values": {"filled_shells": {"Ag 4d": {"electrons_per_atom": 9.8, "centre_eV": -3.49, "lower_mark_eV": -4.6, "upper_mark_eV": -1.6}, "In 5s": {"electrons_per_atom": 1.0, "centre_eV": -6.51, "lower_mark_eV": -13.3, "upper_mark_eV": -3.1}, "In 5p": {"electrons_per_atom": 1.5, "centre_eV": null, "lower_mark_eV": null, "upper_mark_eV": -1.5}, "Cr 3d": {"electrons_per_atom": 4.7, "centre_eV": -2.08, "lower_mark_eV": -4.5, "upper_mark_eV": -0.9}, "Se 4p": {"electrons_per_atom": 4.6, "centre_eV": -2.86, "lower_mark_eV": -4.9, "upper_mark_eV": -0.9}}, "shares_within_0.3_eV_of_the_valence_band_top_percent": {"Se 4p": 70, "Cr 3d": 20, "Ag 4d": 6, "In 5p": 1, "the rest": 4}, "shares_within_0.3_eV_of_the_conduction_band_bottom_percent": {"In 5s": 36, "Cr 3d": 30, "Se 4p": 21, "In 5p": 1, "Ag 4d": 1, "the rest": 11}, "shares_of_the_highest_filled_state_percent": {"Se 4p": 82, "Cr 3d": 7, "Ag 4d": 6, "In 5p": 1, "the rest": 4}, "shares_of_the_lowest_empty_state_percent": {"In 5s": 42, "Cr 3d": 30, "Se 4p": 14, "the rest": 14}, "other_spins_edge_below_the_valence_band_top_eV": 0.03, "other_spins_edge_above_the_conduction_band_bottom_eV": 0.43, "top_and_bottom_have_opposite_spins": true}, "ground_state": {"method": "r²SCAN", "program": "our DFT code", "energy_above_hull_meV_per_atom": 0, "magnetic_order": "ferromagnetic"}, "notes_on_the_results": {"notes": ["Part of In 5p lies far down, among the s bands, which pull its lower mark down to −13.1 eV, and can pull its centre too, which comes out at −5.82 eV, so neither is given as a value.", "At the conduction-band bottom the band is so light that few k-points lie near it, so the shares within 0.3 eV of it may be off by 10 points.", "The remaining notes are on the crystal's structure and ground state.", "The gap depends on the magnetic order: on the k-points of the final runs in r²SCAN, an order with opposed spins at +6.9 meV per Cr has a gap about 0.5 eV wider than the given order's.", "Without a U, the gap in r²SCAN of a compound with moments on an open d shell can be several times too narrow."]}, "run_times": {"this_property": ["Our DFT code, r²SCAN single point with density of states (14 atoms, 5×5×5 k-mesh, 9×9×9 k-mesh for the density of states, spin-polarised): 48 s on 16 vCPUs (AMD EPYC)."]}}